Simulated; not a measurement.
{"formula": "NaAc2US6", "space_group": "R3", "property": "electric field gradients and quadrupole couplings", "method": {"name": "r²SCAN+rVV10", "program": "dft", "known_error": "In our tests on 74 crystals, none a known magnet or with a U, 83 quadrupole couplings lay typically 10% from the measured ones, but small ones can be far off, and in four salts with nearly degenerate d orbitals Fe's Mössbauer splittings were mostly 1.6 to 3 times too large."}, "notes": ["The gradients are for atoms at rest. Vzz is the tensor's principal value of largest size. A coupling is the size of eQVzz/h, for the isotope's tabulated quadrupole moment Q (Stone, IAEA, INDC(NDS)-0833, 2021). A site's number counts its element's sites in the structure's order.", "Spin–orbit coupling is left out, which can move the gradients at and beside U. In our tests it moved some heavy elements' by next to nothing, and Bi's in Bi₂Se₃ by over half.", "We haven't compared a gradient at Ac1 and Ac2 with measurement, so the known error doesn't cover it.", "The gradients are those of the magnetic state, whose order, uneven filling of the orbitals or slight distortion can give a site a gradient or an asymmetry that the structure's symmetry forbids. Where it makes a site's atoms differ, the largest is given. An NQR line leaves out the hyperfine field of that order, which would split it.", "The remaining notes are on the crystal's structure and ground state.", "A partly filled 5f shell has several states in r²SCAN, and a calculation can end in one that is up to 0.1 eV per atom above the lowest, with another gap and another ranking of the magnetic orders.", "The ground state's moments on uranium are the spins alone, without the orbital moments that spin–orbit coupling brings. The real moments on uranium, and their order, may be quite different, or they may vanish.", "r²SCAN puts the filled 5f levels of uranium too high and the empty ones too low, so the real gap may be much wider than r²SCAN's.", "With spin–orbit coupling a gap in r²SCAN+rVV10 is usually too narrow, so it needn't be nearer the real one than the gap without.", "r²SCAN+rVV10 can choose the wrong magnetic order, or give one to a crystal that really has none."], "caution": "Some of these results are doubtful; see the notes after them.", "values": {"sites": {"Na": {"Vzz_1e21_V_per_m2": 0.33, "asymmetry": 0.0, "Vzz_axis": "along c", "isotope": "23Na", "quadrupole_coupling_size_MHz": 0.824, "highest_NQR_line_MHz": 0.412}, "Ac1": {"Vzz_1e21_V_per_m2": 20.9, "asymmetry": 0.0}, "Ac2": {"Vzz_1e21_V_per_m2": 19.4, "asymmetry": 0.0}, "U": {"Vzz_1e21_V_per_m2": null}, "S1": {"Vzz_1e21_V_per_m2": 2.08, "asymmetry": 0.51, "isotope": "33S", "quadrupole_coupling_size_MHz": 3.49, "highest_NQR_line_MHz": 1.82}, "S2": {"Vzz_1e21_V_per_m2": 1.3, "asymmetry": 0.95, "isotope": "33S", "quadrupole_coupling_size_MHz": 2.18, "highest_NQR_line_MHz": 1.24}}}, "structure": {"cell": {"a": 7.271, "c": 17.701}, "sites": [["Na", "3a", 0, 0, 0], ["Ac", "3a", 0, 0, 0.221], ["Ac", "3a", 0, 0, 0.7297], ["U", "3a", 0, 0, 0.5079], ["S", "9b", 0.0393, 0.7397, 0.5986], ["S", "9b", 0.0637, 0.33, 0.0993]], "relaxed_in": "r²SCAN+rVV10", "starting_structure": "a calculated one from the Alexandria database"}, "ground_state": {"method": "r²SCAN+rVV10", "program": "dft", "energy_above_hull_meV_per_atom": 90, "magnetic_order": "antiferromagnetic"}, "notes_on_the_results": {"notes": ["In 10²¹ V/m², Vzz comes out as +6.12 (asymmetry 0.00) at U. That isn't given as a value, since the f shell may be partly filled, and this calculation can't be relied on for which of its orbitals are filled.", "Where the asymmetry is near 1, Vzz's sign and axis say little.", "The remaining notes are on the crystal's structure and ground state.", "The spins lie 7.2 Å or more apart and hardly couple, so they would be paramagnetic at all but the lowest temperatures."]}, "run_times": {"this_property": ["r²SCAN+rVV10 single point with electric field gradients (20 atoms, 81 k-points, spin-polarised): 84 s on 16 vCPUs (Intel Xeon)."]}}